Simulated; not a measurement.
{"formula": "SrSn3", "space_group": "R-3m", "property": "vacancy", "of": {"defect": "Sr vacancy", "site": ["Sr", "6c", 0, 0, 0.138], "charge": 0}, "method": {"name": "r²SCAN supercell, relaxed in a fixed cell", "program": "dft", "known_error": "In 25 pure metals the vacancy's energy was 0.3 eV from the measured one on average and up to 1.1 eV off; no alloy or metallic compound was checked, and of magnetic compounds only two oxides, whose O vacancies were 0.3 and 0.9 eV too high."}, "notes": ["It is in a supercell of 48 atoms that repeats every 12.0 Å.", "Its cell was run without spin, so no moment was looked for.", "In the compound the chemical potential of Sr is at most its element's, and wherever it is lower, the vacancy costs less by as much.", "An element's sites are numbered in the order in which the structure lists them.", "The values leave out spin–orbit coupling.", "The remaining notes are on the crystal's structure and ground state.", "r²SCAN puts grey tin, the reference for Sn, about 0.1 eV per atom too far below white tin, the metal (against the real difference in Mehl et al., arXiv:2010.07168). So a metal's formation energy can be about 0.1 eV too high for each Sn atom, as our fit to measured intermetallics also finds, with a wide scatter. That changes its energy above the hull only where elemental Sn is a competing phase."], "values": {"formation_energy_with_its_atom_put_in_its_element_eV": 2.5, "the_same_with_no_atom_moved_eV": 2.72, "element_as": "fcc Sr (space group Fm-3m, ferromagnetic in r²SCAN, unlike the real metal; the moments lower that metal by about 8 meV per Sr atom)", "change_of_net_moment_muB": null}, "structure": {"cell": {"a": 6.918, "c": 34.377}, "sites": [["Sr", "6c", 0, 0, 0.138], ["Sr", "6c", 0, 0, 0.2969], ["Sn", "18h", 0.1451, 0.8549, 0.4519], ["Sn", "18h", 0.1556, 0.8444, 0.0464]], "relaxed_in": "r²SCAN", "starting_structure": "a calculated one from the Materials Project"}, "ground_state": {"method": "r²SCAN", "program": "dft", "energy_above_hull_meV_per_atom": 63, "magnetic_order": "none"}, "notes_on_the_results": {"notes": ["Of the sites that DFT relaxed, the cheapest is Sr1.", "Relaxing moves the nearest atoms: 12 Sn by 0.05 to 0.25 Å inwards.", "A learned potential (PET-OMat) gave DFT its first guesses, and found no other low minimum by pushing the atoms around this vacancy. Also relaxed: Sr2, 0.26 eV higher (its largest move is Sn's 0.22 Å). That comparison is only on the relaxation's coarser k-points."]}, "run_times": {"this_property": ["The learned potential PET-OMat, relaxations of a supercell with a vacancy (47 atoms, 2 defect positions): 42 s on 16 vCPUs (AMD EPYC).", "r²SCAN relaxation in a fixed cell, 2 runs (47 atoms, 18 k-points): 3.2 min (5 steps) and 7.9 min (4 steps) on 4 vCPUs (Intel Xeon).", "r²SCAN relaxation in a fixed cell (48 atoms, 18 k-points, 4 steps): 5 s on one H100 GPU.", "r²SCAN single point, 4 runs: from 25 s (16 atoms, 54 k-points) to 2.6 min (47 atoms, 18 k-points) on 4 vCPUs, summing to 5.9 min.", "r²SCAN single point, 2 runs (108 k-points): 7 s (47 atoms) and 9 s (48 atoms) on one H100 GPU.", "Together these used 79 vCPU-minutes and 21 s of an H100.", "Its runs, timed or not, include those on the perfect crystal, but not any shared ones behind its element's energy."]}}